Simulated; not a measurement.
{"formula": "BaSr3Cl8", "space_group": "I4/mmm", "property": "Bader charges", "method": {"name": "r²SCAN+rVV10, with Bader's analysis of the density", "program": "our DFT code", "known_error": "In our tests on over 100 crystals, our DFT code's and VASP's mean charges of an element differed by 0.01 e in the median, and by about 0.3 e at most, in perchlorates, where our DFT code's match a calculation with all the electrons."}, "notes": ["A Bader charge is not an oxidation state: in a salt it's usually smaller, and in an alloy it also counts how the atoms share the space.", "Our own script averages the atoms' charges, and gives any maximum of the density on a bond between two like atoms of a non-metal or metalloid to those atoms.", "The remaining notes are on the crystal's structure and ground state.", "The gap of a halide in r²SCAN+rVV10 is typically 25 to 35% too narrow, by our tests."], "structure": {"cell": {"a": 7.039, "c": 14.068}, "sites": [["Ba", "2a", 0, 0, 0], ["Sr", "2b", 0, 0, 0.5], ["Sr", "4d", 0, 0.5, 0.25], ["Cl", "16m", 0.2443, 0.2443, 0.3724]], "relaxed_in": "r²SCAN+rVV10", "starting_structure": "a calculated one from the Alexandria database"}, "values": {"mean_charges_e": {"Ba": 1.61, "Sr": 1.66, "Cl": -0.82}, "mean_basin_volumes_Å3": {"Ba": 25.7, "Sr": 18.8, "Cl": 32.1}}, "ground_state": {"method": "r²SCAN+rVV10", "program": "our DFT code", "energy_above_hull_meV_per_atom": 18, "magnetic_order": "none"}, "notes_on_the_results": {"notes": ["The basins leave out 3% of the cell, where the density is under 0.001 electrons per bohr³."]}, "run_times": {"this_property": ["Our DFT code, r²SCAN+rVV10 single point with Bader charges (12 atoms, 147 k-points): 37 s on 4 vCPUs (Intel Xeon)."]}}